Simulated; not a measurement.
{"formula": "Y2InS", "space_group": "R-3m", "property": "relaxed structure and formation energy", "method": {"name": "r²SCAN+rVV10", "program": "dft"}, "notes": ["A learned potential took the relaxation's first steps, and DFT finished it. No distortion of lower symmetry was looked for, except any that an order of spins or orbitals brings, so the crystal may be unstable against one.", "The hull is built from a list of measured and predicted phases of these elements, in the same method. Most of those were relaxed by a learned potential and then loosely by DFT, which in a few left the potential's cell as it was.", "In our tests the cohesive energies of 22 transition metals missed by 0.4 eV per atom on average, and a compound carries its elements' errors in proportion.", "The states at the Fermi level are averaged over about 0.1 eV.", "The formation energy is relative to hcp Y (ferromagnetic in r²SCAN+rVV10, unlike the real metal; the moments lower that metal by about 40 meV per Y atom), fcc In and orthorhombic S₈.", "Our list of phases has no other structure of this formula, so none was compared."], "structure": {"cell": {"a": 3.833, "c": 23.349}, "sites": [["Y", "6c", 0, 0, 0.2358], ["In", "3a", 0, 0, 0], ["S", "3b", 0, 0, 0.5]], "relaxed_in": "r²SCAN+rVV10", "before_relaxation": {"source": "a calculated one from the Alexandria database", "space_group": "R-3m", "cell": {"a": 3.83, "c": 23.835}, "sites": [["Y", "6c", 0, 0, 0.2346], ["In", "3a", 0, 0, 0], ["S", "3b", 0, 0, 0.5]]}}, "values": {"formation_energy_eV_per_atom": -1.442, "energy_above_hull_meV_per_atom": 33, "cohesive_energy_eV_per_atom": 5.04, "band_gap_eV": 0.0, "states_at_fermi_level_per_eV_per_atom": 0.46, "unenhanced_sommerfeld_coefficient_mJ_per_K2_per_mol_of_atoms": 1.09, "density_g_per_cm3": 5.44, "volume_Å3_per_atom": 24.76, "magnetic_order": "none", "dimensions_of_bonding": 3, "is_polar": false, "nearest_neighbours_Å": {"Y–S": 2.74, "Y–In": 3.17}, "neighbours": {"Y": "3 S at 2.74 Å and 3 In at 3.17 Å", "In": "6 Y at 3.17 Å", "S": "6 Y at 2.74 Å [SY₆ octahedron]"}, "shortest_distances_of_other_pairs_Å": {"Y–Y": 3.83, "In–In": 3.83}, "lowest_mixture_of_other_formulas": [{"formula": "YS", "space_group": "Fm-3m", "share_of_atoms": 0.409, "formation_energy_eV_per_atom": -2.308, "structure_is_from": "the Materials Project"}, {"formula": "Y5In3S", "space_group": "P6_3/mcm", "share_of_atoms": 0.409, "formation_energy_eV_per_atom": -1.014, "structure_is_by_analogy": true}, {"formula": "Y3In5", "space_group": "Pnma", "share_of_atoms": 0.182, "formation_energy_eV_per_atom": -0.637, "structure_is_from": "the Materials Project"}], "energy_above_that_mixture_meV_per_atom": 33}, "notes_on_the_results": {"notes": ["Through its 3 S, Y shares edges with 3 Y, and corners with 9 Y (Y–S–Y 89 to 180°). That count leaves out In.", "The relaxed crystal is itself among the listed phases, one from Alexandria.", "No lower state came from starting with parallel spins."], "on_the_method": {"known_error": "On compounds with a large volume per atom in our tests, it missed measured formation enthalpies by 0.06 eV per atom and volumes by 1.7% on average. Its competing phases and elements may have used any of our builds. Put on one zero, their energies agreed within 0.13 meV per atom in nine of ten, but about one magnetic run in fifty ended in another state."}}, "run_times": {"relaxation_and_ground_state": ["The learned potential PET-MAD, first guess at the structure, which DFT may not use (4 atoms): 13 s on 4 vCPUs (AMD EPYC).", "r²SCAN+rVV10 single point, 4 runs (4 atoms): from 7 s (100 k-points, spin-polarised) to 11 s (432 k-points, spin-polarised, light settings) on 4 vCPUs (AMD EPYC), summing to 33 s.", "r²SCAN+rVV10 relaxation (4 atoms, 400 k-points, 5 steps): 12 s on 4 vCPUs (AMD EPYC).", "r²SCAN+rVV10 relaxation (4 atoms, 2,700 k-points, 4 steps): 13 s on 16 vCPUs (AMD EPYC).", "r²SCAN+rVV10 single point with band energies (4 atoms, 400 k-points, bands at 276 k-points): 16 s on 4 vCPUs (AMD EPYC).", "Together these used 8.4 vCPU-minutes."]}}